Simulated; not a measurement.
{"fragment": "Ru(CH2CHCH2)", "formula": "RuC3H5", "face": "Ru(0001)", "about": "Part of a network of reactions for the thermal atomic layer deposition of Ru on itself. The slab was cut from the crystal at rev-vdW-DF2's lattice (a = 2.711, c = 4.276 Å), and is 6.4 Å thick, with its lowest 50% of atoms held. In rev-vdW-DF2's tests of this slab with Cl, CO and an adatom, a finer k-mesh than the energies' moved an energy of adsorption by up to 0.01 eV (0.5%), a wider cell (where the site was the same) by 0.01 eV (0.6%), and more held layers by 0.07 eV (3.3%), where the percentages are of those energies' mean size.", "method": "Plane-wave PAW DFT. rev-vdW-DF2 made the structures and vibrations, from starts that learned potentials proposed, and r²SCAN+rVV10, optB88-vdW and RPBE are single points on those structures. optB88-vdW is close kin to rev-vdW-DF2, so their agreement shows little, and RPBE has no dispersion, so it binds large fragments too weakly. A star marks what is adsorbed. Each fragment is alone in its cell on a clean face, where a film that grows is crowded and rough. Energies are electronic, with no zero-point energy unless they say so. The slab is Ru64, with its lowest 32 atoms held, in a cell of 1.02 nm² by 25 Å, with a dipole correction. Its k-mesh is 2×2 shifted for structures and 3×3 shifted for energies, which are extrapolated from a Gaussian smearing of 0.2 eV. Each energy had a search for lower electronic states. rev-vdW-DF2's also tested for a magnet, and the other methods have spin only where it found one. Free molecules and solids were relaxed in rev-vdW-DF2 too, in cells and meshes of their own, and each method has one cutoff for them and the slab. Atoms count as bonded within 1.22 times the sum of their covalent radii plus 0.1 Å, and hollows of different stacking aren't told apart. Wavenumbers are with the slab held still, so by the reduced mass the stretch of a bond to one of its atoms is too low, by up to about half where that atom is much the lighter.", "search": "The learned potential PET-MAD relaxed 112 starts, which were made by docking it at random sites. It then tried 64 changes to the lowest. Another learned potential relaxed 144 more starts. DFT relaxed 5 of the proposed structures.", "known_errors": ["Against 9 binding energies of H, O and small molecules on Ru, Rh and Ir, derived from measurements, the mean absolute error was 0.33 eV (29% of the mean size) in rev-vdW-DF2, 0.49 (43%) in r²SCAN+rVV10, 0.33 (29%) in optB88-vdW and 0.29 (25%) in RPBE. In rev-vdW-DF2, all of them were too strong. RPBE's error is mostly that of NH₃ and two alkanes, which it binds too weakly or not at all. In rev-vdW-DF2, 7 differences between them of over 0.2 eV (0.61 on average) were 25% off, and 100% had the right sign. So rev-vdW-DF2 missed our pass mark (0.2 eV and 25%, with differences under 50% off and 85% right in sign). Trends between faces are barely tested. No measured case had a halogen, a precursor or a large ligand, or was on Mo or a compound.", "In all 26 whole reactions that were checked against tabulated enthalpies (of metal halides, carbonyls and RuO₄), all four methods put the way from the gaseous precursor to the film too far uphill, by a mean 1.6 to 1.9 eV a molecule (47% to 57% of the mean size). Their spread doesn't show this error, and how it's shared among the steps is unknown.", "A random 75 early fragments were searched again, about three times as hard and from another seed. In rev-vdW-DF2 that found a state over 0.1 eV lower (3% of a mean formation energy) in 6 of them, by at most 0.8 eV. The larger ones among them had had about 50 to 65 starts on PET-MAD, where later ones have 112."], "first_starts_that_became_something_else_on_PET-MAD": {"RuH(CH2CHCH)*": 7, "RuH(CH2CCH2)*": 6, "Ru(CH2CCH2)* + H*": 2, "Ru* + CH2CHCH2*": 2, "others": 1}, "formation_energy_eV": {"reaction": "Ru(solid) + 3 CH4(g) → Ru(CH2CHCH2)* + 3.5 H2(g)", "rev-vdW-DF2": 3.03, "r²SCAN+rVV10": 3.21, "optB88-vdW": 2.94, "RPBE": 3.75, "range": "0.81 eV, 25% of their mean size (0.27 eV without RPBE)", "signs": "agree"}, "in_rev-vdW-DF2": {"bonded": "Ru to 3 Ru", "bonds_to_the_slab_Å": {"Ru1–Ru(s)": [2.33, 2.5, 2.51]}, "own_bonds_Å": {"Ru1–C2": 2.21, "C2–H3": 1.09, "C2–H4": 1.09, "Ru1–C5": 2.18, "C2–C5": 1.42, "C5–H6": 1.09, "Ru1–C7": 2.21, "C5–C7": 1.42, "C7–H8": 1.09, "C7–H9": 1.09}, "bader_charge_e": 0.07, "bader_charges_e": {"Ru1": 0.22, "C2": -0.15, "H3": 0.05, "H4": 0.05, "C5": -0.09, "H6": 0.05, "C7": -0.14, "H8": 0.05, "H9": 0.05}, "work_function_eV": {"clean": 5.3, "with_it": 4.65}, "d_band_centre_of_the_bonded_atoms_when_clean_eV": -1.46, "largest_move_of_a_slab_atom_Å": 0.15, "wavenumbers_cm-1": "49 57 59 119 147 172 332 342 383 468 673 715 856 886 892 922 996 1197 1200 1373 1445 1468 3025 3028 3048 3122 3123", "poses_and_their_eV_above_it_on_the_structures_mesh": [["Ru to 3 Ru", 0.0], ["Ru to 3 Ru", 0.02], ["Ru to 4 Ru; C to 3 Ru; C to 1 Ru", 0.09], ["Ru to 3 Ru; C to 1 Ru", 0.27]], "structure_Å": "Ru1 0.00 0.00 1.79; C2 0.98 -0.84 3.58; H3 1.97 -0.36 3.54; H4 0.99 -1.92 3.71; C5 -0.16 -0.09 3.96; H6 -1.07 -0.62 4.27; C7 -0.26 1.27 3.57; H8 0.63 1.90 3.53; H9 -1.20 1.81 3.70; Ru(s) -1.32 -0.79 0.05; Ru(s) 1.62 -0.78 0.04; Ru(s) 0.15 1.78 0.04"}, "run_times": ["a search for a fragment's poses with the learned potential PET-MAD (73 atoms): 487 s on 16 vCPUs (AMD EPYC).", "relaxations with a learned potential, and not DFT (73 atoms): 25 s on one shared H100.", "rev-vdW-DF2 relaxation of a slab, 6 runs (64 to 73 atoms): 29 to 385 s each on 16 vCPUs (AMD EPYC, Intel Xeon).", "rev-vdW-DF2 single point on a slab, with a search for lower electronic states, 4 runs (64 to 73 atoms): 18 to 682 s each on 16 vCPUs (AMD EPYC, Intel Xeon).", "r²SCAN+rVV10 single point on a slab, with a search for lower electronic states, 2 runs (64 to 73 atoms): 115 to 142 s each on 16 vCPUs (AMD EPYC).", "optB88-vdW single point on a slab, with a search for lower electronic states, 2 runs (64 to 73 atoms): 35 to 105 s each on 16 vCPUs (AMD EPYC, Intel Xeon).", "RPBE single point on a slab, with a search for lower electronic states, 2 runs (64 to 73 atoms): 31 to 47 s each on 16 vCPUs (AMD EPYC).", "rev-vdW-DF2 force constants of an adsorbate by finite differences in the DFT code, 2 runs (73 atoms): 322 to 504 s each on 16 vCPUs (AMD EPYC)."]}